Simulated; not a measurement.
{"subject": "Segregation of Al to the coincidence interface of Cu(111) with Si-terminated 3C-SiC(111)", "series": ["Guests at the coincidence interface of Cu(111) with Si-terminated 3C-SiC(111), in which the guest changes", "Al at the interfaces of Cu (fcc), in which the other material or the faces that meet changes"], "method": "Plane-wave PAW r²SCAN, at a cutoff of 450 eV, with no spin–orbit coupling, zero-point energy or entropy. The periodic cell has 163 sites and one guest for every 0.72 nm² of the interface, 9.1 Å from its images. Its size is fixed, and its second interface, whose atoms are held, is 14.4 Å away across the Cu. The learned potential PET-MAD proposed forms at the interface from 25 starts. r²SCAN relaxed 7 of those forms, mostly the likeliest to be lowest. The perfect crystal, in a cell of 108 sites, was searched likewise. The starts had the guest both on sites and in holes, and an atom that it replaces goes to the perfect crystal. A guest beside a vacancy wasn't tried, and a large one may lie lower there. Nor was it tried on the sites of the SiC or inside that, where it may lie lower. Relaxations ran to 0.015 eV/Å, looser than the program's default, on 6 k-points with a Gaussian smearing of 0.25 eV. Each energy is a single point on 34 k-points, at a smearing of 0.15 eV, with a search for lower electronic states, extrapolated to no smearing. In those the program solves a few k-points and interpolates to the rest, which isn't its default, and the search's trials take a coarser mesh. The other cells' meshes are about as dense. The other methods are such single points on r²SCAN's lowest structures, scaled to their own volume of Cu: PBEsol (390 eV, lengths × 0.9964) and RPBE (390 eV, lengths × 1.0269). Neighbours are an element's atoms up to 1.25 times as far as its nearest. A segregation energy is a form's energy less that of the guest's lowest form in the perfect crystal, so a negative one means that the interface binds it. Whether the guest would dissolve or precipitate isn't tested.", "known_errors": "In our tests on 6 cases at interfaces, twice the area moved the lowest segregation energy by 0.04 eV on average (8% of the mean size, and at most 0.11 eV), and the change in the work of separation by 0.07 eV on average (8% of the mean size, and at most 0.18 eV). Harder searches on other potentials found a form over 0.05 eV lower, in the bulk or at the interface, in none of 20 random cases, and on the faces in 4 of 20. None of those tests had a compound wire or SiO2. ", "lab_check": "Too few measurements could be compared to pass or fail our segregation energies at interfaces. Against the only one, a loosely measured enthalpy at Al's interface with Al₂O₃, r²SCAN bound the guest too weakly, by 57% of the measured size.", "clean_interface": {"method": "r²SCAN", "surface_cells_of_wire_and_partner": [13, 9], "angle_between_their_shortest_lattice_vectors_deg": 13.9, "wire_strain_percent": 0, "partner_principal_strains_percent": [-1.4, -1.4], "wire_thickness_A": 14.4, "partner_thickness_A": 10.3, "wire_atoms_in_a_full_layer": 13, "wire_atoms_added_at_the_interface": 0, "wires_outer_layers": [{"atoms": 13, "spacing_from_the_partners_first_layer_A": 2.2}], "pairs_across_the_interface": {"Cu-C": {"shortest_A": 2.81}, "Cu-Si": {"shortest_A": 2.33, "within_2.92_A": {"pairs_per_nm2": 26.4, "mean_A": 2.55}}}, "work_of_separation_J_m2": 3.3, "work_of_parting_one_layer_within_the_wire_J_m2": 2.95, "found_by": "learned potentials' searches over translations and the number of the wire's atoms, with the lowest forms relaxed in r²SCAN. The orientation and termination were chosen, and the interface was kept sharp."}, "in_the_perfect_crystal": [{"form": "in place of Cu", "r²SCAN": {"site_without_the_guest": {"neighbours": "12 Cu at a mean 2.53 Å", "Voronoi_volume_A3": 11.4}, "guest_to_neighbours_A": {"Cu": [2.54, 2.54, 2.54, 2.54, 2.54, 2.54, 2.54, 2.54, 2.54, 2.54, 2.55, 2.55]}, "guest_Voronoi_volume_A3": 11.7, "largest_move_of_the_host_A": 0.02, "guest_Bader_charge_e": 1.75}}], "at_the_interface": [{"form": "in place of Cu, 3.2 Å from the plane", "such_places_per_nm2": 1.39, "r²SCAN": {"site_without_the_guest": {"neighbours": "12 Cu at a mean 2.53 Å", "Voronoi_volume_A3": 11.5}, "guest_to_neighbours_A": {"Cu": [2.54, 2.54, 2.54, 2.54, 2.54, 2.54, 2.56, 2.56, 2.56, 2.56, 2.56, 2.56]}, "guest_Voronoi_volume_A3": 11.7, "largest_move_of_the_host_A": 0.04, "guest_Bader_charge_e": 1.72, "segregation_energy_eV": 0.03}}, {"form": "in place of Cu, 3.2 Å from the plane (the tightest site)", "such_places_per_nm2": 4.17, "r²SCAN": {"site_without_the_guest": {"neighbours": "12 Cu at a mean 2.53 Å", "Voronoi_volume_A3": 11.4}, "guest_to_neighbours_A": {"Cu": [2.52, 2.53, 2.53, 2.54, 2.54, 2.54, 2.54, 2.55, 2.55, 2.56, 2.57, 2.59]}, "guest_Voronoi_volume_A3": 11.7, "largest_move_of_the_host_A": 0.05, "guest_Bader_charge_e": 1.72, "segregation_energy_eV": 0.04}}, {"form": "in place of Cu, 3.2 Å from the plane", "such_places_per_nm2": 4.17, "r²SCAN": {"site_without_the_guest": {"neighbours": "12 Cu at a mean 2.54 Å", "Voronoi_volume_A3": 11.6}, "guest_to_neighbours_A": {"Cu": [2.52, 2.52, 2.53, 2.53, 2.54, 2.54, 2.56, 2.57, 2.57, 2.58, 2.61, 2.62]}, "guest_Voronoi_volume_A3": 11.8, "largest_move_of_the_host_A": 0.04, "guest_Bader_charge_e": 1.7, "segregation_energy_eV": 0.05}}, {"form": "in place of Cu, 3.2 Å from the plane", "such_places_per_nm2": 4.17, "r²SCAN": {"site_without_the_guest": {"neighbours": "12 Cu at a mean 2.54 Å", "Voronoi_volume_A3": 11.5}, "guest_to_neighbours_A": {"Cu": [2.51, 2.52, 2.53, 2.54, 2.54, 2.54, 2.54, 2.56, 2.57, 2.57, 2.59, 2.62]}, "guest_Voronoi_volume_A3": 11.8, "largest_move_of_the_host_A": 0.04, "guest_Bader_charge_e": 1.71, "segregation_energy_eV": 0.05}}, {"form": "in place of Cu, 3.2 Å from the plane", "such_places_per_nm2": 4.17, "r²SCAN": {"site_without_the_guest": {"neighbours": "12 Cu at a mean 2.52 Å", "Voronoi_volume_A3": 11.4}, "guest_to_neighbours_A": {"Cu": [2.51, 2.52, 2.53, 2.53, 2.53, 2.53, 2.53, 2.55, 2.56, 2.56, 2.57, 2.58]}, "guest_Voronoi_volume_A3": 11.6, "largest_move_of_the_host_A": 0.04, "guest_Bader_charge_e": 1.72, "segregation_energy_eV": 0.07}}, {"form": "in place of Cu, 1.0 Å from the plane", "such_places_per_nm2": 4.17, "r²SCAN": {"site_without_the_guest": {"neighbours": "9 Cu at a mean 2.56 Å, 3 Si at a mean 2.78 Å and 1 C at a mean 2.81 Å", "Voronoi_volume_A3": 12.4}, "guest_to_neighbours_A": {"Cu": [2.45, 2.52, 2.53, 2.53, 2.54, 2.54, 2.55, 2.56, 2.6], "Si": [2.75, 2.84, 3.14], "C": [2.93]}, "guest_Voronoi_volume_A3": 12.6, "largest_move_of_the_host_A": 0.07, "guest_Bader_charge_e": 1.8, "segregation_energy_eV": 0.16}}, {"form": "in place of Cu, 1.1 Å from the plane (the roomiest site)", "such_places_per_nm2": 4.17, "r²SCAN": {"site_without_the_guest": {"neighbours": "9 Cu at a mean 2.54 Å, 3 Si at a mean 2.83 Å and 3 C at a mean 3.37 Å", "Voronoi_volume_A3": 12.4}, "guest_to_neighbours_A": {"Cu": [2.45, 2.5, 2.51, 2.51, 2.52, 2.53, 2.55, 2.59, 2.6], "Si": [2.78, 2.86, 3.22], "C": [3.24, 3.57, 3.64]}, "guest_Voronoi_volume_A3": 12.7, "largest_move_of_the_host_A": 0.08, "guest_Bader_charge_e": 1.72, "segregation_energy_eV": 0.18}}], "lowest_form": {"segregation_energy_eV": {"r²SCAN": 0.03, "PBEsol": 0.04, "RPBE": 0.0}, "agreement": "In r²SCAN, PBEsol and RPBE the value is within 0.05 eV of zero."}, "cohesion": {"method": "The cell is parted between its two materials by 13 Å of vacuum, with a dipole correction, and relaxed. The change in the work of separation is the guest's energy on the faces less that in its lowest form at the interface (Rice and Wang's measure), so a positive one strengthens it and a negative one embrittles it. This is ideal brittle parting, with no plasticity, and it matters only as far as the guest gathers there. r²SCAN relaxed 4 of the potential's forms on the faces. The two materials stay joined at the cell's second interface.", "lab_check": "This sort missed its lab check, of the sign of a guest's effect on adhesion. With the guest in the lowest form that counted on either face, r²SCAN (in some cases r²SCAN+rVV10) had the right sign in 12 of 13 cases where it lowers a measured adhesion, and in 6 of 11 where it raises one (3 of 11 before we found values on oxides' faces unsound, and stopped counting them). With the guest kept on the wire's face those were 9 of 13 and 9 of 11. Most of the measurements are loose, and a bare face can be far more reactive than a real one.", "doubts": ["Some of these results are doubtful; see the notes after them."], "with_the_guest_on_the_face_of_the_wire": {"form": "in place of Cu, in the outermost plane of the face of Cu", "r²SCAN": {"site_without_the_guest": {"neighbours": "9 Cu at a mean 2.52 Å"}, "guest_to_neighbours_A": {"Cu": [2.53, 2.54, 2.54, 2.54, 2.54, 2.54, 2.63, 2.63, 2.63]}, "largest_move_of_the_host_A": 0.03, "guest_Bader_charge_e": 1.37, "change_in_work_function_eV": 0.0, "segregation_energy_eV": -0.17}, "change_in_work_of_separation_eV_per_guest": {"r²SCAN": -0.2, "PBEsol": -0.21, "RPBE": -0.02}, "at_this_coverage": {"r²SCAN": {"J_m2": -0.04, "percent_of_the_clean_work": -1.3}}, "agreement": "In r²SCAN and PBEsol it lowers the work of this parting, which isn't the easiest. In RPBE the value is within 0.05 eV of zero. They span 0.19 eV, or 90% of the largest."}, "with_the_guest_on_the_face_of_the_other_material": {"form": "added, 1.7 Å beyond the outermost plane of the face of SiC", "r²SCAN": {"guest_to_neighbours_A": {"C": [2.43], "Si": [2.44, 2.44, 2.44]}, "largest_move_of_the_host_A": 0.09, "guest_Bader_charge_e": 1.3, "change_in_work_function_eV": -0.5, "segregation_energy_eV": -0.47}, "change_in_work_of_separation_eV_per_guest": {"r²SCAN": -0.5, "PBEsol": -0.76, "RPBE": -0.62}, "at_this_coverage": {"r²SCAN": {"J_m2": -0.11, "percent_of_the_clean_work": -3.4}}, "agreement": "The methods agree on the sign. In r²SCAN, PBEsol and RPBE it lowers the work of separation of the interface. They span 0.26 eV, or 34% of the largest."}, "notes_on_the_results": {"doubts": ["In r²SCAN, PBEsol and RPBE, on the faces, the cell without the guest is magnetic, and the guest can change its moments.", "The clean Cu parts more easily within itself, so this isn't where the joint would break, and its own atoms may also gain by staying on the other face."]}}, "structure": {"about": "The lowest form at the interface, relaxed in r²SCAN, in Å, from the guest outwards. The interface is normal to z.", "cell": [[8.849, 2.189, 0.0], [-6.32, 6.568, 0.0], [0.0, 0.0, 24.691]], "atoms": "Al 0.00 0.00 0.00; Cu -2.54 0.02 -0.04; Cu 1.29 2.19 -0.04; Cu 1.25 -2.21 -0.04; Cu 2.54 -0.03 -0.02; Cu -1.25 2.21 -0.02; Cu -1.30 -2.19 -0.02; Cu -1.27 -0.70 2.10; Cu 0.03 1.46 2.10; Cu 1.25 -0.75 2.11; Cu -0.01 -1.46 -2.10; Cu 1.27 0.72 -2.10; Cu -1.27 0.74 -2.10; Cu 2.59 1.42 2.00; Cu -2.53 1.54 2.00; Cu -0.07 -2.96 2.01; Cu 2.53 -1.47 -2.09; Cu 0.01 2.93 -2.09; Cu -2.54 -1.46 -2.09; Si -0.02 0.00 4.25; Cu -3.74 -0.70 2.03; Cu 2.47 -2.89 2.03; Cu 1.26 3.59 2.03; Cu -3.79 2.20 -0.08; Cu 3.80 -2.19 0.00; Cu 3.79 0.72 -2.10; Cu -1.28 -3.65 -2.10; Cu -2.53 2.93 -2.10; Cu 2.53 2.91 -2.12; Cu 1.25 -3.65 -2.12; Cu -3.79 0.74 -2.12; Cu 1.25 -0.73 -4.16; Cu 0.00 1.46 -4.16; Cu -1.28 -0.72 -4.16; Cu 3.80 -0.73 2.17; Cu -2.53 -2.93 2.18; Cu -1.27 3.66 2.18; Cu -5.04 -0.01 -0.08; Cu 5.05 -0.01 0.00; Cu 2.53 1.45 -4.17; Cu -0.02 -2.92 -4.17; Cu -2.53 1.47 -4.17; Si 2.07 -2.17 4.27; Si 0.81 2.89 4.27; C 1.25 1.20 4.93; C 0.39 -1.71 4.93; Si 2.94 0.73 4.27; C -1.70 0.49 4.93; Si -2.95 -0.73 4.27; Si -0.86 -2.94 4.27; Si -2.14 2.19 4.27; Cu -5.06 1.46 1.93; Cu 5.05 -1.46 -2.07; Cu 3.78 -0.74 -4.15; Cu 2.51 -2.92 -4.16; Cu 1.26 3.64 -4.16; Cu -1.27 3.65 -4.15; Cu -2.54 -2.92 -4.15; Cu -3.80 -0.73 -4.16; C 3.35 -0.97 4.93; C -0.87 3.40 4.93; C -2.54 -2.44 4.93; Cu -0.01 0.00 -6.24; Cu 6.32 -2.18 0.00; Cu -6.33 2.18 -0.08; Cu 2.51 -0.01 -6.22; Cu 1.24 -2.19 -6.22; Cu 1.26 2.18 -6.23; Cu -1.27 2.19 -6.22; Cu -5.06 1.46 -4.17; Cu -1.29 -2.18 -6.22; Cu -2.54 0.01 -6.23; C -4.64 -0.24 4.92; Si 5.04 -1.46 4.29; C -3.82 2.68 4.92; Si -5.08 1.46 4.26; Si 1.24 1.21 6.83; Si 0.40 -1.71 6.83; Si -1.71 0.49 6.83; Cu 3.78 -2.19 -6.21; Cu -3.81 2.19 -6.22; C 1.66 -0.49 7.46; C -0.44 1.70 7.46; C -1.29 -1.22 7.46; Si 3.35 -0.97 6.83; Si -0.87 3.40 6.83; Si -2.55 -2.44 6.83; Cu 5.04 0.00 -6.21; Cu -5.06 0.00 -6.22; C 2.51 2.43 7.45; C 0.82 -3.41 7.45; C -3.39 0.97 7.44; Si -4.65 -0.25 6.82; Si -3.82 2.68 6.82; Cu 1.25 0.70 -8.31; Cu -0.04 -1.46 -8.31; Cu -1.27 0.75 -8.31; C -6.77 1.93 4.92; C 4.62 0.24 7.45; C 3.77 -2.68 7.45; Cu 2.49 -1.49 -8.28; Cu 0.01 2.92 -8.28; Cu -2.56 -1.43 -8.28; Cu 3.77 0.71 -8.27; Cu 6.31 -2.19 -6.21; Cu -1.29 -3.64 -8.27; Cu -2.53 2.92 -8.27; Cu 2.52 2.91 -8.28; Cu 1.23 -3.66 -8.28; Cu -6.34 2.19 -6.22; Cu -3.81 0.75 -8.28; Si 1.66 -0.49 9.35; Si -0.44 1.70 9.35; Si -1.29 -1.22 9.35; Cu 5.04 -1.46 -8.26; Si -6.77 1.94 6.82; Si 2.51 2.43 9.34; Si 0.82 -3.41 9.34; Si -3.39 0.97 9.34; C -0.02 0.00 9.99; C 6.72 -1.95 7.45; C 2.92 0.73 9.97; C 2.08 -2.20 9.97; C 0.83 2.92 9.97; C -0.86 -2.92 9.97; C -2.13 2.18 9.97; Si 4.61 0.24 9.35; Si 3.77 -2.68 9.35; C -2.98 -0.73 9.97; Cu 1.22 -0.80 -10.39; Cu 0.05 1.47 -10.39; Cu -1.33 -0.68 -10.39; Cu 2.46 1.43 -10.37; Cu -0.02 -2.87 -10.37; Cu -2.51 1.43 -10.37; Cu 3.71 -0.81 -10.29; Cu -1.19 3.63 -10.29; Cu -2.59 -2.84 -10.29; Cu 2.55 -3.03 -10.32; Cu 1.31 3.74 -10.32; Cu -3.93 -0.72 -10.32; C 5.03 -1.46 9.96; C -5.08 1.46 9.96; Cu -5.08 1.46 -10.37; Si 6.72 -1.95 9.35; Si -0.02 0.00 11.90; Si 2.92 0.72 11.87; Si -0.87 -2.92 11.87; Si -2.12 2.19 11.87; Si 2.09 -2.20 11.88; Si 0.83 2.92 11.88; Si -2.98 -0.73 11.88; C 1.24 1.22 -12.18; C 0.40 -1.71 -12.18; C -1.71 0.48 -12.18; C 3.34 -0.98 -12.25; C -0.86 3.40 -12.25; C -2.55 -2.43 -12.25; Si -5.08 1.46 11.85; Si 5.03 -1.46 11.88; C -3.81 2.65 -12.20; C -4.67 -0.24 -12.20; C -6.75 1.96 -12.20"}, "run_times": ["relaxations with the learned potential PET-MAD, which propose the guest's sites, 3 runs (108 to 163 atoms): 79 to 362 s each on 16 vCPUs (AMD EPYC, Intel Xeon).", "r²SCAN relaxation, 13 runs (108 to 163 atoms): 95 to 261 s each on 8 vCPUs (AMD EPYC).", "r²SCAN single point, with a search for lower electronic states, in the DFT code (108 atoms): 354 s on 16 vCPUs (AMD EPYC).", "r²SCAN single point, with a search for lower electronic states, in the DFT code, 10 runs (108 to 163 atoms): 31 to 101 s each on one H200.", "PBEsol stresses of the perfect crystal, for its lattice, in the DFT code (1 atoms): 4 s on 16 vCPUs (AMD EPYC).", "PBEsol single point, with a search for lower electronic states, in the DFT code, 2 runs (108 atoms): 428 to 450 s each on 8 vCPUs (AMD EPYC).", "RPBE stresses of the perfect crystal, for its lattice, in the DFT code (1 atoms): 5 s on 16 vCPUs (AMD EPYC).", "RPBE single point, with a search for lower electronic states, in the DFT code, 2 runs (108 atoms): 426 to 511 s each on 8 vCPUs (AMD EPYC).", "r²SCAN single point, with a search for lower electronic states, in the DFT code, 2 runs (163 atoms): 41 to 48 s each on one H100.", "PBEsol single point, with a search for lower electronic states, in the DFT code, 5 runs (163 atoms): 23 to 76 s each on one H200.", "RPBE single point, with a search for lower electronic states, in the DFT code, 5 runs (163 atoms): 25 to 63 s each on one H200.", "r²SCAN relaxation, 2 runs (163 atoms): 18 to 30 s each on one H200.", "r²SCAN relaxation, 3 runs (163 to 164 atoms): 509 to 827 s each on 16 vCPUs (AMD EPYC, Intel Xeon).", "r²SCAN relaxation (163 atoms): 22 s on one H100.", "r²SCAN single point, with a search for lower electronic states, in the DFT code (164 atoms): 1,624 s on 32 vCPUs (AMD EPYC 9755).", "PBEsol single point, with a search for lower electronic states, in the DFT code (164 atoms): 874 s on 32 vCPUs (Intel Xeon).", "RPBE single point, with a search for lower electronic states, in the DFT code (164 atoms): 1,361 s on 32 vCPUs (Intel Xeon)."]}